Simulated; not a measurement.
{"formula": "La2Zr2O7", "space_group": "C2/m", "property": "point defect", "of": {"defect": "interstitial H"}, "method": {"name": "HSE06 supercell at one k-point, with the atoms held where r²SCAN left them after a search in PBEsol, and corrected for its size", "program": "VASP 6.6.1, with our DFT code for the band gap and the permittivities, and pydefect 0.10.1 for the correction", "known_error": "Hydrogen's levels were 0.09 eV from measured ones on average in eight semiconductors, though in wide gaps it came out deep where a shallow state is also seen."}, "notes": ["Charges from +1 to −1 were calculated, in a supercell of 55 atoms whose images lie 9.9 Å apart. There, at one mean-value k-point, away from Γ, VASP relaxed eleven defect structures with PBEsol, and then, with r²SCAN, the best at each charge that the defect held. A relaxation stops, often at its first step in the second functional, once it is predicted to gain under 4 meV more in the first or 8 meV in the second, and that gain is counted. One that runs out of steps may have up to 50 meV left. The size correction (after Kumagai and Oba) uses a static permittivity of 10.1 to 15.3 by axis.", "Only its likeliest places were calculated, so a lower one may have been missed. Only the nearest neighbours are listed, so longer bonds may be left out.", "The remaining notes are on the crystal's structure and ground state.", "The gap in r²SCAN is typically 20 to 30% too narrow, by our tests."], "caution": "Some of these results are doubtful; see the notes after them.", "structure": {"cell": {"a": 7.189, "b": 10.04, "c": 5.651, "beta": 100.51}, "sites": [["La", "4g", 0, 0.3072, 0], ["Zr", "4i", 0.2531, 0, 0.4023], ["O", "2c", 0, 0, 0.5], ["O", "4i", 0.4412, 0, 0.7195], ["O", "8j", 0.2327, 0.1642, 0.2057]], "relaxed_in": "r²SCAN", "starting_structure": "a calculated one from the Alexandria database"}, "values": {"host_band_gap_eV": 5.64, "stable_charges": [1, -1], "transition_levels": [{"charges": "+1/-1", "above_valence_band_eV": 4.01, "below_conduction_band_eV": 1.63}]}, "ground_state": {"method": "r²SCAN", "program": "our DFT code", "energy_above_hull_meV_per_atom": 156, "magnetic_order": "none"}, "notes_on_the_results": {"notes": ["VASP then ran HSE06 on four of the defect's structures and on the perfect cell, with the atoms held. Those are the states that were stable in r²SCAN or might become so, and the hybrid hasn't tested any other charge. The valence-band top is the perfect cell's highest level, moved by r²SCAN's step from its k-point to the true top, and the gap of 5.6 eV is HSE06's by our DFT code.", "As the Fermi level rises through the gap, the defect's charge goes from +1 to −1. (+1/−1) lies 4.01 eV above the valence-band top and 1.63 eV below the conduction-band bottom. It takes more than one electron at once (negative U), and there the charge 0 lies 1.27 eV higher.", "Counting from the valence-band top, the study from r²SCAN's energies, in the same gap, has (+1/−1) at 3.83 eV.", "At a charge of +1, it has 1 O at 0.98 Å. At a charge of −1, it has 1 Zr at 2.11 Å, 1 La at 2.44 Å and 2 O at 2.51 to 2.54 Å.", "Much of the conduction-band bottom lies on La, whose 4f levels r²SCAN misplaces, so the defect's levels are less sure than usual.", "HSE06 often makes so wide a gap too narrow, by a few tenths of an eV or, in the widest, by over 2 eV, so levels may lie further from one edge or both than is given, and one just inside the true gap may be missed.", "The remaining notes are on the crystal's structure and ground state.", "The crystal lies 156 meV per atom above another structure of this formula, a measured one (COD 2002248) in space group Fd-3m."]}, "run_times": {"this_property": ["Our DFT code, r²SCAN single point (11 atoms, 48 k-points): 8 s on 4 vCPUs (AMD EPYC).", "Our DFT code, HSE06 single point with band energies (11 atoms, 30 k-points, bands at 3 k-points): 62 s on 16 vCPUs (AMD EPYC).", "Our DFT code, r²SCAN single point with band energies (11 atoms, 80 k-points, bands at 4 k-points): 9 s on 4 vCPUs (AMD EPYC).", "Our DFT code, r²SCAN DFPT Γ-point phonons, permittivity and Born charges with their ground state (11 atoms, 48 k-points, further k-points of its own for the field's response): 24 s on 16 vCPUs (AMD EPYC).", "pydefect, finite-size charge corrections, 16 runs: 2 to 4 s each on 4 vCPUs, summing to 42 s.", "Its runs, timed or not, include those on the perfect crystal, and the semilocal search for the defect's structures."]}}